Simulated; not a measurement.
{"formula": "LaCeGeSi", "space_group": "Amm2", "property": "magnetic ground state among collinear orders", "method": {"name": "r²SCAN", "program": "dft", "known_error": "On compounds of Ce, Yb and the actinides in our tests, it told rightly whether a magnet has a net moment or is an antiferromagnet in 29 of 41, and gave moments to 30 of 43 that have no magnetic order. Its competing phases and elements may have used any of our builds. Put on one zero, their energies agreed within 0.13 meV per atom in nine of ten, but about one magnetic run in fifty ended in another state."}, "notes": ["The moments are spins alone, and a site's is that within a sphere whose radius is about 0.4 of its atom's shortest bond.", "A label such as Ce1 counts that element's sites, in the structure's order.", "r²SCAN leaves the 4f electron of trivalent Ce at the Fermi level, which can make an insulator a metal. A partly filled 4f shell has several states in r²SCAN, and a calculation can end in one that is up to 0.1 eV per atom above the lowest.", "r²SCAN can give a metal moments that are too large, or that the real one lacks, and can choose the wrong order.", "The moment on Ce is the spin alone, without the orbital moment, which opposes the spin and is usually larger."], "caution": "Some of these results are doubtful; see the notes after them.", "values": {"magnetic_order": "ferromagnetic", "kind_of_order_is_decided_in_this_method": false, "net_moment_μB_per_formula_unit": 1.26, "magnetisation_T": 0.14, "site_moments_μB": {"Ce1": 0.98, "Ce2": 1.02}, "spin_polarisation_at_fermi_level_percent": -2, "list_of_orders_from_another_structure_or_filling": [{"order": "spins opposed in half of the Ce1–Ce2 pairs at 4.09 Å, none of the Ce1–Ce1 pairs at 4.53 Å and all at 7.11 Å", "energy_meV_per_magnetic_atom": -68}, {"order": "spins opposed in half of the Ce1–Ce2 pairs at 4.09 Å, all of the Ce1–Ce1 pairs at 4.53 Å and half at 7.11 Å", "energy_meV_per_magnetic_atom": -64}, {"order": "spins opposed in half of the Ce1–Ce2 pairs at 4.09 Å, none of the Ce1–Ce1 pairs at 4.53 Å and none at 7.11 Å", "energy_meV_per_magnetic_atom": -63}, {"order": "parallel spins", "energy_meV_per_magnetic_atom": 0}, {"order": "spins opposed in all of the Ce1–Ce2 pairs at 4.09 Å, none of the Ce1–Ce1 pairs at 4.53 Å and none at 7.11 Å", "energy_meV_per_magnetic_atom": 15.3}]}, "structure": {"cell": {"a": 6.687, "b": 4.549, "c": 13.481}, "sites": [["La", "2a", 0, 0, 0], ["La", "2b", 0.5, 0, 0.1019], ["Ce", "2a", 0, 0, 0.2737], ["Ce", "2b", 0.5, 0, 0.8224], ["Ge", "4c", 0.3066, 0, 0.4506], ["Si", "4c", 0.1838, 0, 0.6494]], "relaxed_in": "r²SCAN", "starting_structure": "a calculated one from the Open Quantum Materials Database"}, "ground_state": {"method": "r²SCAN", "program": "dft", "energy_above_hull_meV_per_atom": 21}, "notes_on_the_results": {"notes": ["By their coarse meshes of k-points, the list's energies can be several meV off.", "The polarisation is averaged over about 0.1 eV, and is negative since it favours the minority spin.", "The magnetic order is undecided, since the lowest states are too close to rank with confidence. One of them has opposed spins and no net moment, and the values are for another.", "This is the lowest state found from 12 collinear starts. The list's distances and energies, per Ce, are from rougher runs with fewer k-points, on the structure to which parallel spins first relaxed. With the two compared states relaxed and with the full k-points, the best other state lies 3.1 meV per Ce higher. The list leaves out further states, from −20 up.", "Parallel spins gain 74 meV per Ce by a distortion that changes the crystal's symmetry, to which an opposed order led, and the comparison allows for that. Much of that gain may come from another filling of the f orbitals, and not from the atoms' moves.", "The list is from before parallel spins gained 74 meV per Ce, so its differences hold much of that gain, and aren't couplings of the spins."]}}